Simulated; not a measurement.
{"material": "P4mm BaTiO₃(110), distorted by relaxation, on Pm-3m NiAl(110)", "what": "A dielectric film's permittivity, and the inverse capacitance of its ideal interface, calculated in r²SCAN+rVV10", "check_against_measurements": "The interface capacitance from this method failed its check against measurements, so it is only an ideal, abrupt interface's and shouldn't be taken for a real device's. On six measured capacitors it did worse than guessing, being about 60 m²/F too low for two of amorphous Al₂O₃, for which sapphire stood in, and from 7 too low to 9 too high for the others. The permittivities were far better than guessing, but also missed the bars that were set beforehand: the static one through a few crystals with soft modes, and the electronic one narrowly.", "cell": {"method": "Both lattices are from r²SCAN+rVV10 in VASP, and the electrode is strained to fit the film. This is the pair's smallest fit, whose faces needn't be those that would grow. The learned potential PET-MAD, with D3's dispersion, relaxed 32 placings and chose the endings and how the two lie. r²SCAN+rVV10 in our DFT code then relaxed the stack to 0.01 eV/Å, within any symmetry that it nearly had, and with the electrode's last 3 Å held where that potential left it. The DFT runs have no spin. It wasn't searched for unstable modes, and nothing tests whether the two would react.", "film": {"bulk_lattice_lengths_A": [3.976, 3.976, 4.038], "atoms": 40, "thickness_between_outer_atoms_A": 22.1, "plane_at_the_interface_before_relaxing": "1 O"}, "electrode": {"bulk_lattice_lengths_A": [2.857, 2.857, 2.857], "atoms": 20, "thickness_between_outer_atoms_A": 8.5, "plane_at_the_interface_before_relaxing": "2 Ni and 2 Al", "strain_in_the_plane": "−0.1% and −1.6%"}, "shortest_distance_across": "1.80 Å, from the electrode's Al to the film's O"}, "warnings": ["Some of these results are doubtful; see the notes after them."], "with_frozen_ions": {"method": "r²SCAN+rVV10, with electrons and then holes drawn in by a charged sheet over the film. The ions are frozen.", "program": "our DFT code", "no_value": "The gate changed the filling of the film's own levels by more than our limit, which is 2% of the added carriers, with both electrons and holes. That says nothing of a real stack's leakage, since this functional's gaps are too narrow and the levels may belong to the film's cut faces."}, "bulk_crystal": {"method": "The dielectric response of the film's bulk crystal in r²SCAN+rVV10, along the film's normal, at 0 K and in a fixed cell", "program": "our DFT code", "known_error": "Against measurements, the electronic value was 5% too high on average (41 crystals). The static one was a median of 5% off (43), but up to 60% too high where a mode is soft, and over three times too high in rutile.", "why_null": "The crystal has an unstable mode at 0 K, and so no static permittivity.", "pressure_at_this_lattice_GPa": 0.0, "static_permittivity": null, "electronic_permittivity": 5.81}, "structure": {"about": "As relaxed above. The first 40 atoms are the film's.", "cell_in_the_plane_A": [[4.038, 0.0], [0.0, 5.623]], "symbols": "O Ba Ti O O O Ba Ti O O O Ba Ti O O O Ba Ti O O O Ba Ti O O O Ba Ti O O O Ba Ti O O O Ba Ti O O Ni Al Ni Al Ni Al Ni Al Ni Al Ni Al Ni Al Ni Al Ni Al Ni Al", "positions_A": "2.03 4.13 38.48; 4.07 2.75 37.46; 2.08 5.34 37.23; 4.03 0.05 37.30; 2.02 1.49 36.00; 2.03 4.23 35.81; 0.05 5.54 34.48; 2.14 2.64 34.53; 4.00 2.76 34.53; 2.02 4.17 33.05; 2.03 1.35 33.14; 0.06 2.71 31.69; 2.13 -0.15 31.68; 4.00 -0.06 31.67; 2.02 1.37 30.26; 2.02 4.17 30.27; 0.06 -0.08 28.87; 2.13 2.69 28.88; 4.00 2.76 28.86; 2.02 4.18 27.43; 2.02 1.35 27.46; 0.05 2.74 26.06; 2.13 -0.10 26.08; 3.99 -0.05 26.04; 2.02 1.39 24.62; 2.01 4.19 24.62; 0.05 -0.05 23.24; 2.12 2.72 23.28; 3.99 2.79 23.23; 2.01 4.21 21.75; 2.00 1.39 21.82; 0.04 2.80 20.47; 2.13 5.56 20.44; 3.97 0.01 20.38; 2.00 1.49 19.05; 1.97 4.37 18.87; 4.05 0.06 17.44; 2.12 2.73 17.77; 3.96 2.93 17.69; 1.97 1.57 16.33; 3.97 2.95 6.14; 1.95 4.35 6.00; 1.95 2.95 8.14; 3.97 4.35 8.08; 3.97 2.94 10.12; 1.95 4.35 10.15; 1.96 2.93 12.21; 3.97 4.35 12.11; 3.98 3.00 14.07; 1.96 4.37 14.24; 3.97 0.13 6.14; 1.95 1.54 6.00; 1.95 0.13 8.14; 3.97 1.54 8.08; 3.97 0.14 10.13; 1.95 1.54 10.15; 1.96 0.15 12.18; 3.97 1.55 12.18; 3.98 0.10 14.04; 1.96 1.54 14.53"}, "notes_on_the_results": {"warnings": ["In the film's middle, bonds have changed by 0.05 Å rms and the spacing by +0.2%. So it is no longer quite the named crystal."]}, "run_times": ["structure search with the learned potential PET-MAD and D3 (60 atoms): 108 s on 16 vCPUs (AMD EPYC).", "r²SCAN+rVV10 relaxation of the stack in our DFT code (60 atoms): 295 s on 16 vCPUs (AMD EPYC).", "r²SCAN+rVV10 gating of the stack with frozen ions in our DFT code, 2 runs (60 atoms): 384 to 400 s each on 16 vCPUs (AMD EPYC).", "r²SCAN+rVV10 dielectric response of the bulk crystal in our DFT code (5 atoms): 34 s on 16 vCPUs (AMD EPYC)."]}